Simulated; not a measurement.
{"formula": "Sc5Mg2Rh2In", "space_group": "P4/mbm", "property": "electric field gradients and quadrupole couplings", "method": {"name": "r²SCAN", "program": "dft", "known_error": "In our tests on 74 crystals, 83 quadrupole couplings of various elements lay typically 10% from the measured ones, and within 25% four times in five, though small ones can be far off."}, "notes": ["The gradients are for atoms at rest. Vzz is the tensor's principal value of largest size. A coupling is the size of eQVzz/h, for the isotope's tabulated quadrupole moment Q (Stone, IAEA, INDC(NDS)-0833, 2021). A site's number counts its element's sites in the structure's order.", "Spin–orbit coupling is left out, which can move the gradients at and beside In. In our tests it moved some heavy elements' by next to nothing, and Bi's in Bi₂Se₃ by over half."], "caution": "Some of these results are doubtful; see the notes after them.", "structure": {"cell": {"a": 11.364, "c": 3.405}, "sites": [["Sc", "2c", 0, 0.5, 0.5], ["Sc", "8j", 0.0725, 0.21, 0.5], ["Mg", "4g", 0.1755, 0.6755, 0], ["Rh", "4g", 0.3735, 0.8735, 0], ["In", "2a", 0, 0, 0]], "relaxed_in": "r²SCAN", "starting_structure": "a calculated one from the Alexandria database"}, "values": {"sites": {"Sc1": {"Vzz_1e21_V_per_m2": 4.03, "asymmetry": 0.21, "isotope": "45Sc", "quadrupole_coupling_size_MHz": 21.4, "highest_NQR_line_MHz": 4.57}, "Sc2": {"Vzz_1e21_V_per_m2": 3.43, "asymmetry": 0.48, "isotope": "45Sc", "quadrupole_coupling_size_MHz": 18.3, "highest_NQR_line_MHz": 3.82}, "Mg": {"Vzz_1e21_V_per_m2": 0.6, "asymmetry": 0.9, "isotope": "25Mg", "quadrupole_coupling_size_MHz": 2.89, "highest_NQR_line_MHz": 0.777}, "Rh": {"Vzz_1e21_V_per_m2": 9.01, "asymmetry": 0.49}, "In": {"Vzz_1e21_V_per_m2": 7.78, "asymmetry": 0.0, "Vzz_axis": "along c (towards a neighbouring In)", "isotope": "115In", "quadrupole_coupling_size_MHz": 145, "highest_NQR_line_MHz": 24.2}}}, "ground_state": {"method": "r²SCAN", "program": "dft", "energy_above_hull_meV_per_atom": 73, "magnetic_order": "none"}, "notes_on_the_results": {"notes": ["By Löwdin's projections, In's p orbital along the axis of Vzz holds 0.80 electrons, and the two across it 1.09 each on average. These counts move charge from anions to cations, so they compare only between sites with like neighbours, and to about 0.03 electron. In our tests such counts followed large changes of a gradient, but not always those of about 10%.", "At Sc1, Sc2, Mg and Rh, a coarser mesh of k-points may change the gradient by up to a quarter, or by 0.04 × 10²¹ V/m² where it is small.", "Where the asymmetry is near 1, Vzz's sign and axis say little."]}, "run_times": {"this_property": ["r²SCAN single point with electric field gradients, 2 runs (20 atoms): 15 s (180 k-points) and 37 s (416 k-points) on 16 vCPUs (Intel Xeon).", "r²SCAN single point (20 atoms, 224 k-points): 24 s on 16 vCPUs (Intel Xeon).", "Together these used 20 vCPU-minutes."]}}